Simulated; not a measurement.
{"formula": "Zn4GaAl7", "space_group": "P-3m1", "property": "optical response and colour of a metal", "method": {"name": "r²SCAN", "program": "dft", "known_error": "In our tests on 21 metals, its reflectance near 633 nm missed the measured one by 4 percentage points in the median, but by 19 to 28 in copper, TiN and AuAl₂, and in an earlier test by 38 in VN."}, "notes": ["The spectrum is that of independent particles, without local fields or spin–orbit coupling. The free electrons' damping isn't calculated, but taken as 0.1 eV. The transitions between bands are smeared by 0.1 eV, and their lifetimes, which would smooth peaks and dips, are left out.", "A reflectance is a flat surface's at normal incidence, and the colour is that of its mirror reflection in daylight. They and ε are means over polarisations. The film is free-standing and has that mean ε, and the sunlight is AM1.5G. The sphere is far smaller than the wavelength, and a value for a range is a mean over photon energy. The dip is the lowest clear local minimum from 390 to 750 nm, and its place is only rough.", "The lowest plasmon is taken as the first energy at which ε₁ rises through zero with an ε₂ under 2, or under 5 if that zero is sharp. The strongest peak of energy loss can lie far higher. Over 8 eV ε₁ often grazes zero, so the plasmon can be many eV wide, and another zero could have counted. Its energy hasn't been tested against measurement."], "structure": {"cell": {"a": 2.83, "c": 26.949}, "sites": [["Zn", "2d", "1/3", "2/3", 0.1681], ["Zn", "2d", "1/3", "2/3", 0.4175], ["Ga", "1a", 0, 0, 0], ["Al", "1b", 0, 0, 0.5], ["Al", "2c", 0, 0, 0.2506], ["Al", "2d", "1/3", "2/3", 0.6647], ["Al", "2d", "1/3", "2/3", 0.9145]], "relaxed_in": "r²SCAN", "starting_structure": "a calculated one from the Alexandria database"}, "values": {"unscreened_plasma_energy_of_free_electrons_eV": 9.99, "least_unscreened_plasma_energy_over_polarisations_eV": 9.79, "polarisation_of_plasmon_and_onset": "none, as they are those of the mean ε", "lowest_plasmon_eV": 14.94, "interband_onset_eV": null, "reflectance_percent": {"450 nm": 88, "550 nm": 86, "633 nm": 85, "650 nm": 85}, "permittivity_at_633_nm": {"ε1": -45, "ε2": 31}, "dip_in_reflectance": {"wavelength_nm": 670, "reflectance_percent": 84}, "interband_ε2": {"0.5 eV": 209, "0.75 eV": 79, "1 eV": 48, "1.25 eV": 39, "1.5 eV": 33, "2 eV": 28, "3 eV": 8.4, "5 eV": 1.4}, "plasmonic_quality_−ε1/ε2_at_633_nm": 1.4, "colour_CIELAB": {"L*": 94, "a*": 0, "b*": -1, "C*": 1}, "sunlight_absorbed_by_an_opaque_piece_percent": 11, "daylight_through_a_10_nm_film_percent": 8, "width_of_hyperbolic_range_eV": 0.0, "absorption_of_a_small_sphere_in_water_um2_per_um3": {"400 to 700 nm": 3.5, "700 to 1350 nm": 1.0}, "mean_interband_ε2_from_800_to_2500_nm": 67}, "ground_state": {"method": "r²SCAN", "program": "dft", "energy_above_hull_meV_per_atom": 41, "magnetic_order": "none"}, "notes_on_the_results": {"notes": ["The free electrons' plasma energy is 9.99 eV (9.8 across c and 10.4 along c). With the transitions between bands, the lowest plasmon lies at 14.94 eV, where the mean ε₁ rises through zero and ε₂, with the free electrons' part, is 0.27.", "The mean ε₂ of the transitions between bands is already over 1 at 0.3 eV, the lowest energy that is looked at, so no onset is given. A clear window, in which it stays under 1 just above the plasmon, is looked for only where the plasmon lies under 5 eV.", "The absorption of a small sphere of it in water has no strong, clear peak between 0.5 and 5 eV, but rises to 27 μm² per μm³ by 5 eV. The sphere's plasmon needs ε₁ near −3.5 and a small ε₂."]}, "run_times": {"this_property": ["r²SCAN single point with independent-particle optics (12 atoms, 441 k-points, 105 bands, k·p interpolation between the k-points): 2.3 min on 4 vCPUs (AMD EPYC)."]}}